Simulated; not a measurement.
{"formula": "Nb", "space_group": "Im-3m", "property": "relaxed structure and ground state", "method": {"name": "LAK", "program": "VASP 6.6.1", "in_general": "The crystal is relaxed with density functional theory in VASP, a plane-wave PAW code, using LAK, a meta-GGA functional, with spin. DFT starts from a learned potential's guess (PET-MAD or PET-OMat) where that lies near the starting structure, and from the starting structure too where the guess goes far. A few collinear magnetic orders are tried wherever a moment survives, and the relaxation keeps the starting symmetry unless such an order lowers it. All this is at 0 K, for perfectly ordered crystals, without zero-point energy, spin–orbit coupling, a Hubbard U or long-range dispersion forces. VASP gives the energies, forces and stresses, and our own optimiser moves the atoms and the cell, with the stress corrected for the finite cutoff."}, "structure": {"cell": {"a": 3.36}, "sites": [["Nb", "2a", 0, 0, 0]], "relaxed_in": "LAK", "starting_structure": "a measured one from the Crystallography Open Database", "before_relaxation": {"space_group": "Im-3m", "cell": {"a": 3.306}, "sites": [["Nb", "2a", 0, 0, 0]]}}, "values": {"volume_Å3_per_atom": 18.97, "density_g_per_cm3": 8.13, "formation_energy_eV_per_atom": 0.0, "band_gap_eV": 0.0, "magnetic_order": "none"}, "measured": ["Measured at an unlisted temperature: a = 3.300 Å (Wyckoff, Crystal Structures, volume 1, 1963; COD 9008546). The relaxed volume is 5.5% larger.", "The calculation began from the structure of COD 1539041 (Roberge, Journal of the Less-Common Metals 40, 161, 1975)."], "notes_on_the_results": {"notes": ["Relaxed Nb: space group Im-3m, 1 atom in the primitive cell, 18.97 Å³ per atom, 8.13 g/cm³", "Neighbours: Nb has 14 Nb (8 at 2.91 and 6 at 3.36 Å).", "Formation energy: 0.000 eV per atom, from bcc Nb (space group Im-3m).", "Magnetism: no moments. No lower state came from starting with parallel or opposed spins. The first, coarse run had moments, which died in the relaxation.", "Band gap (LAK): none, so it is a metal. The density of states at the Fermi level, averaged over about 0.1 eV, is 1.51 per eV per atom."]}, "run_times": {"this_calculation": ["VASP, LAK single point, 6 runs (light settings): from 22 s (1 atom, 13×13×13 k-mesh) to 3.7 min (1 atom, 13×13×13 k-mesh, spin-polarised) on 4 vCPUs (AMD EPYC), summing to 8.6 min.", "The learned potential PET-OMat, finite-difference Hessian to precondition DFT's relaxation, 3 runs (1 atom): 9 to 12 s each on 4 vCPUs (AMD EPYC), summing to 33 s.", "VASP, LAK relaxation, 3 runs (1 atom, 3 steps): from 93 s (18×18×18 k-mesh) to 2.9 min (14×14×14 k-mesh, spin-polarised) on 4 vCPUs (AMD EPYC), summing to 6.8 min.", "VASP, LAK single point with band energies (1 atom, 2,048 k-points, bands at 198 k-points): 57 s on 4 vCPUs (AMD EPYC).", "Together these used 67 vCPU-minutes."]}}